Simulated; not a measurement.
{"formula": "LiIn", "space_group": "Fd-3m", "property": "the elastic constants, and the bulk, shear and Young's moduli", "method": {"name": "small strains, starting from the crystal as relaxed in PBE+D3", "program": "our DFT code", "run_in": "PBE+D3", "as_run": ["Our DFT code strained the relaxed crystal, in PBE+D3."], "in_general": "The cell is strained slightly along each independent direction, its atoms are relaxed, and the elastic constants are read from the stresses, in the ground state's own method and magnetic order. The moduli are Hill's means for a dense polycrystal at 0 K. They say how a perfect crystal gives at first, and nothing of when it yields or breaks. Our DFT code, VASP or ABINIT gives the forces and stresses, and our own scripts fit the constants to them. Outside our DFT code they also relax the atoms, and they correct VASP's stress for its cutoff."}, "notes": ["Our DFT code strained the relaxed crystal, in PBE+D3."], "caution": "Some of these results are doubtful; see the notes after them.", "structure": {"origin_choice": 2, "cell": {"a": 6.75}, "sites": [["Li", "8a", 0.125, 0.125, 0.125], ["In", "8b", 0.375, 0.375, 0.375]], "relaxed_in": "PBE+D3", "starting_structure": "a measured one from the Crystallography Open Database"}, "values": {"bulk_modulus_in_GPa": 40, "shear_modulus_in_GPa": 13, "Young's_modulus_in_GPa": 35}, "notes_on_the_results": {"notes": ["Elastic constants in GPa (atoms relaxed under strains of about 2%): C₁₁ = 43.2, C₁₂ = 38.2, C₄₄ = 32.7.", "A polycrystal, by Hill's mean: bulk modulus 39.9 GPa, shear modulus 13.1 GPa, Young's modulus 35.5 GPa, Poisson's ratio 0.35. The crystal is so anisotropic that the mean is only a rough guide, since Reuss's and Voigt's bounds put the shear modulus between 5.6 and 20.6 GPa."]}, "run_times": {"this_calculation": ["Our DFT code, PBE+D3 relaxation in a fixed cell for the elastic constants, 2 runs (4 atoms, 16×16×16 k-mesh, 3 steps): 8 to 10 s each on 16 vCPUs (AMD EPYC)."]}}